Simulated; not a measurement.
{"formula": "Ba7Pd4Au", "space_group": "Cm", "property": "relaxed structure and formation energy", "method": {"name": "r²SCAN", "program": "dft", "known_error": "On alloys and other crystals with few anions or none in our tests, it missed measured formation enthalpies by 0.05 eV per atom and volumes by 1.5% on average. Its competing phases and elements may have used any of our builds. Put on one zero, their energies agreed within 0.13 meV per atom in nine of ten, but about one magnetic run in fifty ended in another state."}, "notes": ["A learned potential took the relaxation's first steps, and DFT finished it. No distortion of lower symmetry was looked for, except any that an order of spins or orbitals brings, so the crystal may be unstable against one.", "The values with spin–orbit coupling rest on a further run, with no atom moved. All the others leave it out.", "The hull is built from a list of measured and predicted phases of these elements, in the same method. Most of those were relaxed by a learned potential and then loosely by DFT, which in a few left the potential's cell as it was.", "In our tests the cohesive energies of 22 transition metals missed by 0.4 eV per atom on average, and a compound carries its elements' errors in proportion.", "The states at the Fermi level are averaged over about 0.1 eV.", "A label such as Ba1 counts that element's sites, in the structure's order.", "The formation energy is relative to bcc Ba, fcc Pd (ferromagnetic in r²SCAN, unlike the real metal; the moments lower that metal by about 10 meV per Pd atom) and fcc Au.", "Our list of phases has no other structure of this formula, so none was compared."], "values": {"formation_energy_eV_per_atom": -0.515, "energy_above_hull_meV_per_atom": 40, "cohesive_energy_eV_per_atom": 3.36, "band_gap_eV": 0.0, "states_at_fermi_level_per_eV_per_atom": 0.53, "unenhanced_sommerfeld_coefficient_mJ_per_K2_per_mol_of_atoms": 1.26, "density_g_per_cm3": 5.83, "volume_Å3_per_atom": 37.59, "magnetic_order": "none", "formation_energy_with_spin_orbit_eV_per_atom": -0.51, "band_gap_with_spin_orbit_eV": 0.0, "states_at_fermi_level_with_spin_orbit_per_eV_per_atom": 0.54, "dimensions_of_bonding": 3, "is_polar": true, "nearest_neighbours_Å": {"Ba–Pd": 3.11, "Ba–Au": 3.26}, "neighbours": {"Ba1": "4 Pd (1 at 3.13, 2 at 3.19 and 1 at 3.22 Å)", "Ba2": "3 Pd (1 at 3.11 and 2 at 3.21 Å) and 1 Au at 3.30 Å", "Ba3": "3 Pd (1 at 3.18 and 2 at 3.50 Å), 2 Au at 3.26 Å and 1 Ba at 4.04 Å", "Ba4 and Ba6": "5 Pd at 3.19 to 3.51 Å and 1 Ba at 4.00 to 4.04 Å", "Ba5": "2 Pd at 3.14 Å and 2 Au at 3.27 Å", "Ba7": "4 Pd (2 at 3.20 and 2 at 3.54 Å), 1 Au at 3.26 Å and 1 Ba at 4.00 Å", "Pd1 and Pd2": "6 Ba at 3.11 to 3.22 Å [octahedron, angles 84 to 97°]", "Pd3 and Pd4": "7 Ba at 3.19 to 3.54 Å", "Au": "6 Ba (3 at 3.26, 2 at 3.27 and 1 at 3.30 Å) [octahedron, angles 86 to 96°]"}, "lowest_mixture_of_other_formulas": [{"formula": "Ba2Pd", "space_group": "R3m", "share_of_atoms": 0.5, "formation_energy_eV_per_atom": -0.452, "structure_is_from": "OQMD"}, {"formula": "Ba2PdAu", "space_group": "P2_1/m", "share_of_atoms": 0.333, "formation_energy_eV_per_atom": -0.693, "structure_is_from": "OQMD"}, {"formula": "BaPd", "space_group": "P6_3/mmc", "share_of_atoms": 0.167, "formation_energy_eV_per_atom": -0.589, "structure_is_from": "the Materials Project"}], "energy_above_that_mixture_meV_per_atom": 40}, "structure": {"cell": {"a": 15.221, "b": 4.478, "c": 13.697, "beta": 104.9}, "sites": [["Ba", "2a", 0, 0, 0], ["Ba", "2a", 0.0807, 0, 0.5755], ["Ba", "2a", 0.2914, 0, 0.43], ["Ba", "2a", 0.3876, 0, 0.7339], ["Ba", "2a", 0.5394, 0, 0.2792], ["Ba", "2a", 0.6973, 0, 0.8373], ["Ba", "2a", 0.7754, 0, 0.1397], ["Pd", "2a", 0.0427, 0, 0.7882], ["Pd", "2a", 0.1552, 0, 0.2106], ["Pd", "2a", 0.3462, 0, 0.9747], ["Pd", "2a", 0.7361, 0, 0.6014], ["Au", "2a", 0.9197, 0, 0.3619]], "relaxed_in": "r²SCAN", "before_relaxation": {"source": "a calculated one from the Alexandria database", "space_group": "Cm", "cell": {"a": 15.287, "b": 4.534, "c": 13.88, "beta": 104.96}, "sites": [["Ba", "2a", 0, 0, 0], ["Ba", "2a", 0.0766, 0, 0.5743], ["Ba", "2a", 0.2895, 0, 0.4302], ["Ba", "2a", 0.3844, 0, 0.7346], ["Ba", "2a", 0.5397, 0, 0.2802], ["Ba", "2a", 0.6948, 0, 0.8354], ["Ba", "2a", 0.7751, 0, 0.1383], ["Pd", "2a", 0.0397, 0, 0.7871], ["Pd", "2a", 0.1551, 0, 0.2101], ["Pd", "2a", 0.3427, 0, 0.973], ["Pd", "2a", 0.7337, 0, 0.5986], ["Au", "2a", 0.9178, 0, 0.3608]]}}, "notes_on_the_results": {"notes": ["No lower state came from starting with parallel spins."]}, "run_times": {"relaxation_and_ground_state": ["The learned potential PET-MAD, first guess at the structure, which DFT may not use (12 atoms): 12 s on 4 vCPUs (AMD EPYC).", "r²SCAN single point, 2 runs (12 atoms): 27 s (80 k-points, light settings) and 58 s (36 k-points, spin-polarised) on 4 vCPUs (AMD EPYC).", "r²SCAN single point, 2 runs (12 atoms, 80 k-points, spin-polarised, light settings): 19 s each on 16 vCPUs (AMD EPYC).", "r²SCAN relaxation, 2 runs (12 atoms): 26 s (225 k-points, 2 steps) and 39 s (108 k-points, 6 steps) on 16 vCPUs (AMD EPYC).", "r²SCAN single point with band energies (12 atoms, 120 k-points, bands at 168 k-points): 47 s on 16 vCPUs (AMD EPYC).", "r²SCAN single point with density of states (12 atoms, 60 k-points, 480-point k-mesh for the density of states): 28 s on 16 vCPUs (AMD EPYC).", "r²SCAN+SOC single point with density of states (12 atoms, 60 k-points, 480-point k-mesh for the density of states): 1.9 min on 16 vCPUs (AMD EPYC).", "Together these used 84 vCPU-minutes."]}}